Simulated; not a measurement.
{"series": "Core levels after adsorption of NH on hydroxylated amorphous oxides", "what_changes": "the oxide", "about": "These values are gathered from the members' own records, and the series may have further members that aren't given here. A pair of members is compared in the methods that have both. The methods disagree on it if two put it in opposite orders, each by more than any stated margin, and it's otherwise too close to tell if one is within that margin. Signs are counted likewise. A percentage is null where the mean size is within the margin. Agreement between methods doesn't show that they're right.", "quantities": [{"quantity": "N 1s binding energy from the clean face's vacuum level, in eV", "methods_and_checks": ["Plane-wave PAW DFT in VASP 6.6.1, as the difference of total energies with and without a core hole, corrected on a surface for the hole's periodic images. Each functional takes the same structure, which r²SCAN+rVV10 in our DFT code relaxed, mostly from a learned potential's proposal. Each element's binding energies are tied to one measured line, so the functionals' agreement on their size shows little, and it's their changes between members that test them. The runs have a frozen core, and on our test molecules r²SCAN's 2p shifts of Al, Si, P and S were on average 6 to 7% larger than all-electron PySCF's, by up to 0.6 eV, and some metals' were off by as large a share or more. A small shift whose initial- and final-state parts nearly cancel can be off by a larger one. A member with unlike atoms of an element gives the sort that its note names. Unless the quantity names an element, that atom can be of another element from one member to the next, as the one that binds comes first. Outside metals each face has its own zero, its vacuum level, so a change of binding energy between faces includes that of their potentials, and spectra wouldn't show it as it stands. Members can differ in their site and coverage, and their own records have the known errors."], "members": [{"member": "amorphous Al₂O₃ with 7.2 OH per nm²", "note": "1s of N in NH, bonded to H, and to O and 2 Al of the surface", "r²SCAN": 404.67, "HSE06": 404.8, "PBEsol": 404.67}, {"member": "amorphous HfO₂ with 6.7 OH per nm²", "note": "1s of N in NH, bonded to H, and to O and 2 Hf of the surface; its sort is unchecked against measurements", "r²SCAN": 403.38, "HSE06": 403.47, "PBEsol": 403.49}], "agreement": {"margin": 0.1, "all methods": {"on_each_member's_sign": {"agree": 2, "disagree": 0}, "on_each_pair's_order": {"agree": 1, "disagree": 0}}, "HSE06 against r²SCAN": {"on_each_member's_sign": {"agree": 2, "disagree": 0}, "on_each_pair's_order": {"agree": 1, "disagree": 0}, "mean_difference": 0.11, "mean_absolute_difference_as_percent_of_the_mean_size": 0.0, "mean_absolute_difference_in_changes_between_members_as_percent_of_their_mean_size": 3.1}, "PBEsol against r²SCAN": {"on_each_member's_sign": {"agree": 2, "disagree": 0}, "on_each_pair's_order": {"agree": 1, "disagree": 0}, "mean_difference": 0.055, "mean_absolute_difference_as_percent_of_the_mean_size": 0.0, "mean_absolute_difference_in_changes_between_members_as_percent_of_their_mean_size": 8.5}}}, {"quantity": "shift from the substrate's own line, of a surface atom that the species has changed, in eV", "methods_and_checks": ["Plane-wave PAW DFT in VASP 6.6.1, as the difference of total energies with and without a core hole, corrected on a surface for the hole's periodic images. Each functional takes the same structure, which r²SCAN+rVV10 in our DFT code relaxed, mostly from a learned potential's proposal. Each element's binding energies are tied to one measured line, so the functionals' agreement on their size shows little, and it's their changes between members that test them. The runs have a frozen core, and on our test molecules r²SCAN's 2p shifts of Al, Si, P and S were on average 6 to 7% larger than all-electron PySCF's, by up to 0.6 eV, and some metals' were off by as large a share or more. A small shift whose initial- and final-state parts nearly cancel can be off by a larger one. A member with unlike atoms of an element gives the sort that its note names. Unless the quantity names an element, that atom can be of another element from one member to the next, as the one that binds comes first. Outside metals each face has its own zero, its vacuum level, so a change of binding energy between faces includes that of their potentials, and spectra wouldn't show it as it stands. Members can differ in their site and coverage, and their own records have the known errors."], "members": [{"member": "amorphous Al₂O₃ with 7.2 OH per nm²", "note": "2p3/2 of surface Al bonded to 3 O, and to N of the species", "r²SCAN": 0.04, "HSE06": 0.08, "PBEsol": 0.09}, {"member": "amorphous HfO₂ with 6.7 OH per nm²", "note": "4f7/2 of surface Hf bonded to 6 O, and to N of the species; its sort is unchecked against measurements", "r²SCAN": 0.04, "HSE06": 0.06, "PBEsol": 0.03}], "agreement": {"margin": 0.1, "all methods": {"on_each_member's_sign": {"agree": 0, "disagree": 0, "too_close_to_tell": 2}, "on_each_pair's_order": {"agree": 0, "disagree": 0, "too_close_to_tell": 1}}, "HSE06 against r²SCAN": {"on_each_member's_sign": {"agree": 0, "disagree": 0, "too_close_to_tell": 2}, "on_each_pair's_order": {"agree": 0, "disagree": 0, "too_close_to_tell": 1}, "mean_difference": 0.03, "mean_absolute_difference_as_percent_of_the_mean_size": null, "mean_absolute_difference_in_changes_between_members_as_percent_of_their_mean_size": null}, "PBEsol against r²SCAN": {"on_each_member's_sign": {"agree": 0, "disagree": 0, "too_close_to_tell": 2}, "on_each_pair's_order": {"agree": 0, "disagree": 0, "too_close_to_tell": 1}, "mean_difference": 0.02, "mean_absolute_difference_as_percent_of_the_mean_size": null, "mean_absolute_difference_in_changes_between_members_as_percent_of_their_mean_size": null}}}]}